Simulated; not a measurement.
{"title": "Surface group's replacement, on β-Si₃N₄(0001) with 6.0 NH₂ and 6.0 NH per nm²: H₂O₂ replaces a surface NH₂ with OOH, releasing NH₃", "sort": "surface group's replacement", "process": "Steps of this sort occur in a surface's treatment before or during atomic layer deposition. These molecules and this surface are one of many combinations that were calculated for comparison, and need not be a working process.", "equation": "NH₂* + H₂O₂ → OOH* + NH₃", "notation": "A star marks what is bound to the surface.", "surface": "β-Si₃N₄(0001) with 6.0 NH₂ and 6.0 NH per nm²", "molecules": ["H₂O₂, hydrogen peroxide", "NH₃, ammonia"], "series": [{"series": "on several surfaces: H₂O₂ replaces a surface NH₂ with OOH, releasing NH₃", "what_changes": "the surface", "here": "β-Si₃N₄(0001) with 6.0 NH₂ and 6.0 NH per nm²"}, {"series": "on β-Si₃N₄(0001) with 6.0 NH₂ and 6.0 NH per nm²: HY replaces a surface NH₂ with Y, releasing NH₃", "what_changes": "the molecule HY", "here": "H₂O₂"}], "method": {"slab": "The slab was cut from the bulk crystal, with five atomic planes. Its lowest layers are held at the bulk's places, and their cut bonds are capped with H. Its top was annealed with the learned potential PET-MAD-S 1.6, and r²SCAN+rVV10 then chose among several forms. The cell has r²SCAN+rVV10's own lattice constants. The crystal's own narrow channels run straight through the slab, to its held back. For this record DFT relaxed all but the 60 held atoms of the slab's 159 (Si₄₅N₆₉H₄₅), in a periodic cell of 13.16 by 13.16 Å at 120° (1.50 nm²) that is 25 Å high. Any DFT that went into making the slab beforehand, as for its lattice constants, was done in our DFT code, another plane-wave PAW code.", "dft": "Plane-wave PAW DFT in VASP 6.6.1, with a cutoff of 500 eV, the Γ point alone, Gaussian smearing of 0.01 eV and a dipole correction. Each gas is one molecule in a box, at the same cutoff. The PAW datasets are VASP's H_GW, N_GW_new, O_GW_new and Si, whose projectors are applied in real space on slabs. Structures were converged on r²SCAN+rVV10's own forces, to 0.03 eV/Å unless a doubt says otherwise, by our optimiser, in which a learned potential only chooses the next point. Each energy is then a single point from a fresh start, with its total moment held at a whole number. Where a closed shell on a slab had orbitals that polarise easily, or a narrow gap, a start with opposed moments was tried too, and a triplet if that won, if the gap was narrow or, in r²SCAN+rVV10, if one atom had filled and empty levels close together. A molecule with a small gap was tried at other total moments. Other methods began from r²SCAN+rVV10's moments, and on a slab kept an open shell's total. The lowest state is given, and that search can miss a lower one. The values in HSE06-D3(BJ), rev-vdW-DF2 and RPBE are such single points on r²SCAN+rVV10's structures, and not those methods' own minima or saddles. RPBE has no dispersion term, so can put a state that dispersion binds, as it does a large adsorbed molecule, far too high. Short launches in RPBE start each run, seed its spins, and print the charges of r²SCAN+rVV10's orbitals, which they then hold still. Their energies and forces, of which VASP can warn, aren't used.", "search": "Paths were searched with the potential PET-MAD (PET-MAD-S 1.6, learned from r²SCAN without spin), with D3(BJ) added. From 1 choice of reacting atoms it relaxed 199 poses with the bonds half made, tried to climb from 11 of them to saddles, and drove the bonds from 20 other starts, and found 30 paths, repeats included. A second learned potential made 121 further searches for saddles and relaxed 200 poses of the adsorbed gas. 4 of the lowest paths were then tried in DFT. The record gives one that runs downhill from the gas if there is one, and otherwise the lowest, preferring those without side reactions. Each saddle has a negative curvature in DFT, and was followed down on both sides. A lower path, or another reaction altogether, may exist. Any barrier between the gas and the path's start wasn't searched for in DFT.", "clusters": "A value “on a cluster” is the slab's in HSE06-D3(BJ), plus the named method's less HSE06-D3(BJ)'s on H10N4O2Si, which is cut from each structure around the reacting atoms, with H on its 5 cut bonds. A gas is its own cluster. Those runs are PySCF's, all-electron and scalar-relativistic (X2C), with density fitting and no counterpoise correction. The functionals are in x2c-TZVPPall with added diffuse functions, and the VV10 and rVV10 terms are evaluated on densities that were converged without them. CCSD(T) is on restricted Hartree–Fock orbitals in x2c-TZVPPall, with a frozen core, and without the empty natural orbitals that MP2 and HSE06 hardly fill. MP2 adds those orbitals and the step to x2c-QZVPPall with diffuse functions, without extrapolating. Whatever the cluster leaves out, such as most of a molecule's binding by dispersion, stays the hybrid's. As a test of the cut, the change from r²SCAN+rVV10 to HSE06-D3(BJ) in the reaction energy differs by 0.05 eV between cluster and slab, or 11% of that value. In six other cases, ωB97M-V's values on a cluster lay a mean 0.07 eV (6%) from its values on the whole slab in our DFT code, mostly binding more, and 0.19 eV (25%) for one adsorption.", "zero_point_terms": "They are harmonic, from the vibrations of 12 atoms at and around the reacting bonds, with all the others held. Each is for r²SCAN+rVV10's own states, and needn't suit a method whose value is between others. DFT's are from central differences of 0.03 Å, which soften the turning of an X–H, so that a free H₂'s or HF's reads up to about 200i cm⁻¹. "}, "known_errors": ["This sort of step hasn't been checked against measurements. Where 17 of our saddles' energies from the gas were set against experiments, mostly for small molecules on silicon and metals, r²SCAN+rVV10 was off by 0.38 eV on average (70% of their mean size), and too low in 16. On the same structures the error was 0.30 eV (55%) in rev-vdW-DF2, 0.28 eV (51%) in RPBE. These checks, and any counts of repeated searches, are from calculations in our DFT code, another code. On our DFT code's structures for 81 cases, VASP's barriers and energies differed from that code's by a mean 0.016 eV in r²SCAN+rVV10 (1.4% of their mean size), by 0.009 eV or less in HSE06-D3(BJ) and RPBE (under 1%), and by 0.031 eV in rev-vdW-DF2 (3%). In the 38 quickest of 64 cases that were repeated whole, r²SCAN+rVV10's values differed by a median 0.013 eV (1%). But three of those searches ended with another path or site, and had values up to fourfold, or 1.5 eV, apart.", "In 97 random steps of this kind, searched with one potential, a second search with twice the tries found a path more than 0.1 eV lower, or one with no barrier, in 16, where barriers averaged 0.9 eV. Three slower ones hadn't ended, and neither search can find a mechanism that wasn't among its routes.", "In our DFT code, a finer k-mesh moved barriers and reaction energies by under 0.01 eV on average (under 1%), and by 0.17 eV at most.", "Energies are electronic ones, extrapolated to no smearing, with no zero-point, thermal or entropy terms and no spin–orbit coupling. They hold for this slab and coverage, and the slab's size wasn't varied for this case."], "doubts": ["Some of these results are doubtful; see the notes after them."], "reacting_bonds": {"site_and_mechanism": "in place of an NH₂ bonded to one Si, with the molecule's hydrogen going straight to the NH₂", "bonds_to_form": ["H162–N134", "Si86–O160"], "bonds_to_break": ["O160–H162"], "bonds_free_to_break_or_stay": ["Si86–N134"]}, "outcome": "Two saddles were found on the path.", "values": [{"quantity": "barrier, for a part of the step", "definition": "The energy of saddle 2 less that of the adsorbed complex. It's the path's largest rise from a minimum to a later saddle. The path itself starts 0.09 eV above the latter, and no barrier between those two was calculated.", "eV": {"r²SCAN+rVV10": 1.49, "CCSD(T) on a cluster": 1.62, "HSE06-D3(BJ)": 1.68, "rev-vdW-DF2": 1.44, "RPBE": 1.75, "ωB97M-V on a cluster": 1.59}, "agreement": "The slab's 3 methods with dispersion span 0.24 eV, or 16% of r²SCAN+rVV10's value.", "zero_point_term_to_add_eV": {"r²SCAN+rVV10": 0.0}}, {"quantity": "saddle's energy from the gas, for a part of the step", "definition": "The energy of saddle 2 less that of the reactants apart. It's negative where the saddle lies below the gas's level.", "eV": {"r²SCAN+rVV10": 0.77, "CCSD(T) on a cluster": 1.01, "HSE06-D3(BJ)": 1.04, "rev-vdW-DF2": 0.8, "RPBE": 1.52, "ωB97M-V on a cluster": 0.98}, "agreement": "The slab's 3 methods with dispersion agree on the sign, and span 0.27 eV, or 35% of r²SCAN+rVV10's value. RPBE, without dispersion, has the same sign as r²SCAN+rVV10.", "zero_point_term_to_add_eV": {"r²SCAN+rVV10": 0.08}}, {"quantity": "reverse barrier, for a part of the step", "definition": "The energy of saddle 2 less that of the path's end. It's the largest such rise on the way back from the path's end.", "eV": {"r²SCAN+rVV10": 1.53, "CCSD(T) on a cluster": 1.68, "HSE06-D3(BJ)": 1.63, "rev-vdW-DF2": 1.48, "RPBE": 1.89, "ωB97M-V on a cluster": 1.63}, "agreement": "The slab's 3 methods with dispersion span 0.15 eV, or 10% of r²SCAN+rVV10's value.", "zero_point_term_to_add_eV": {"r²SCAN+rVV10": 0.05}}, {"quantity": "adsorption energy", "definition": "The energy of the adsorbed complex less that of the reactants apart. It's negative where the gas binds, before it reacts. Only places near the reacting sites were searched.", "eV": {"r²SCAN+rVV10": -0.72, "CCSD(T) on a cluster": -0.61, "HSE06-D3(BJ)": -0.64, "rev-vdW-DF2": -0.64, "RPBE": -0.23, "ωB97M-V on a cluster": -0.61}, "agreement": "The slab's 3 methods with dispersion agree on the sign, and span 0.08 eV, or 11% of r²SCAN+rVV10's value. RPBE, without dispersion, has the same sign as r²SCAN+rVV10.", "zero_point_term_to_add_eV": {"r²SCAN+rVV10": 0.08}}, {"quantity": "reaction energy", "definition": "The energy of the products apart less that of the reactants apart. It's negative where the step releases energy. The surface after was relaxed from this path's end, and may not be in its lowest form.", "eV": {"r²SCAN+rVV10": -0.44, "CCSD(T) on a cluster": -0.37, "HSE06-D3(BJ)": -0.29, "rev-vdW-DF2": -0.4, "RPBE": -0.38, "ωB97M-V on a cluster": -0.34}, "agreement": "The slab's 3 methods with dispersion agree on the sign, and span 0.15 eV, or 34% of r²SCAN+rVV10's value. RPBE, without dispersion, has the same sign as r²SCAN+rVV10.", "zero_point_term_to_add_eV": {"r²SCAN+rVV10": -0.04}}, {"quantity": "reaction energy to the lowest product found", "definition": "The same equation's energy, to the lowest product of a separate search over sites and conformers, which a learned potential proposed and DFT relaxed. No path to that product was calculated. This case's series take this value. Its route or site, before it relaxed: in place of an NH₂ bonded to one Si, with the molecule's hydrogen going straight to the NH₂. In it Si86 is bonded to O160, N97, N95 and N80; O160 is bonded to O161 and Si86.", "eV": {"r²SCAN+rVV10": -0.76, "HSE06-D3(BJ)": -0.61, "rev-vdW-DF2": -0.69, "RPBE": -0.55}, "agreement": "The slab's 3 methods with dispersion agree on the sign, and span 0.15 eV, or 20% of r²SCAN+rVV10's value. RPBE, without dispersion, has the same sign as r²SCAN+rVV10."}, {"quantity": "reaction energy before anything leaves", "definition": "The energy of the path's end less that of the reactants apart.", "eV": {"r²SCAN+rVV10": -0.76, "CCSD(T) on a cluster": -0.67, "HSE06-D3(BJ)": -0.59, "rev-vdW-DF2": -0.68, "RPBE": -0.37, "ωB97M-V on a cluster": -0.64}, "agreement": "The slab's 3 methods with dispersion agree on the sign, and span 0.17 eV, or 22% of r²SCAN+rVV10's value. RPBE, without dispersion, has the same sign as r²SCAN+rVV10.", "zero_point_term_to_add_eV": {"r²SCAN+rVV10": 0.03}}, {"quantity": "desorption energy of what leaves", "definition": "The energy of the products apart less that of the path's end. It includes the surface's relaxation afterwards, and no barrier to it was searched for.", "eV": {"r²SCAN+rVV10": 0.32, "CCSD(T) on a cluster": 0.3, "HSE06-D3(BJ)": 0.3, "rev-vdW-DF2": 0.28, "RPBE": -0.01, "ωB97M-V on a cluster": 0.3}, "agreement": "The slab's 3 methods with dispersion agree on the sign, and span 0.04 eV, or 12% of r²SCAN+rVV10's value.", "zero_point_term_to_add_eV": {"r²SCAN+rVV10": -0.07}}], "notes": ["Where two minima follow each other on the path, the saddle between them wasn't located. They can differ in conformation or in bonding.", "No rate is given, since the barrier or the vibrations that were calculated don't support one.", "HSE06-D3(BJ)'s exact exchange is on VASP's coarser grid (PRECFOCK = Fast). "], "states": {"about": "All of these are r²SCAN+rVV10's, unless a key names another method. An atom's number is its place in the cell, and a bonded neighbour is any atom within about 1.3 times the sum of the covalent radii, which at a saddle can be a mere contact. Energies count from the surface before the step, with any arriving gas far away. An imaginary wavenumber is from DFT's curvature along a direction that the optimiser's model gave, so its size is roughly a lower limit. Stiff vibrations are the harmonic ones above 1300 cm⁻¹, of the atoms around the reacting bonds alone. A slab's gap and edges are those of the whole thin slab at its k-points, surface states and underside included, so they aren't the material's own. Where a molecule has no bound empty level, its LUMO is a state of its box. The dipole is the whole cell's, and is positive where its positive end is on top. Bader's charges are from VASP's smooth valence density, in basins that critic2 found, and in tests lay up to 0.23 e from those of our DFT code (about 6% of Si's, and 10% of H's). ", "in_order": [{"state": "the surface before the step", "is": "a minimum", "lengths_Å": {"Si86–N134": 1.73}, "stiff_vibrations_per_cm": [1526, 3390, 3502, 3603], "bonded_neighbours_Å": {"Si86": "N97 1.71, N95 1.73, N134 1.73, N80 1.73", "N134": "H140 1.01, H137 1.01, Si86 1.73"}, "bader_charges_e": {"Si86": 3.1, "N134": -1.67}, "gap_eV": {"r²SCAN+rVV10": 3.7, "HSE06-D3(BJ)": 4.14}, "band_edges_from_the_vacuum_eV": {"r²SCAN+rVV10": {"highest_filled": -4.24, "lowest_empty": -0.54}, "HSE06-D3(BJ)": {"highest_filled": -4.86, "lowest_empty": -0.72}}, "dipole_e_Å": 0.75}, {"state": "the arriving gas", "is": "a molecule of H₂O₂", "lengths_Å": {"O160–H162": 0.97}, "stiff_vibrations_per_cm": [1327, 1430, 3727, 3729], "bonded_neighbours_Å": {"O160": "H162 0.97, O161 1.45", "H162": "O160 0.97"}, "bader_charges_e": {"O160": -0.61, "H162": 0.61}, "homo_lumo_gap_eV": {"r²SCAN+rVV10": 5.93, "HSE06-D3(BJ)": 7.35}}, {"state": "the adsorbed complex", "is": "a minimum off the path, the lowest that was found with the gas whole, which may lie at another site", "energy_eV": -0.72, "lengths_Å": {"O160–H162": 1.0, "H162–N134": 1.79, "H163–N152": 1.94}, "stiff_vibrations_per_cm": [1462, 1562, 1589, 3106, 3371, 3464, 3490, 3552], "bonded_neighbours_Å": {"N134": "H137 1.01, H140 1.02, Si86 1.74", "N152": "H158 1.01, H155 1.02, Si92 1.74", "O160": "H162 1.00, O161 1.46", "H162": "O160 1.00", "H163": "O161 0.98"}, "bader_charges_e": {"N134": -1.63, "N152": -1.66, "O160": -0.67, "H162": 0.63, "H163": 0.62, "sum over the atoms from the gas": -0.09}, "gap_eV": {"r²SCAN+rVV10": 3.97, "HSE06-D3(BJ)": 4.5}, "dipole_e_Å": 0.14}, {"state": "the path's start", "is": "a minimum", "energy_eV": -0.63, "lengths_Å": {"H162–N134": 1.69, "Si86–O160": 3.61, "O160–H162": 1.02, "Si86–N134": 1.75}}, {"state": "intermediate 1", "is": "a minimum", "energy_eV": 0.22, "lengths_Å": {"H162–N134": 1.07, "Si86–O160": 3.47, "O160–H162": 2.26, "Si86–N134": 1.82}}, {"state": "saddle 1", "is": "a saddle", "energy_eV": 0.44, "lengths_Å": {"H162–N134": 1.04, "Si86–O160": 2.34, "O160–H162": 2.05, "Si86–N134": 1.85}, "angles_deg": {"O160–H162–N134": 101, "Si86–N134–H162": 107, "H162–O160–Si86": 65, "N134–Si86–O160": 71}, "stiff_vibrations_per_cm": [1360, 1561, 1625, 3067, 3371, 3426, 3462, 3751], "bonded_neighbours_Å": {"Si86": "N97 1.70, N95 1.71, N80 1.79, N134 1.85", "N134": "H137 1.02, H140 1.02, H162 1.04, Si86 1.85", "O160": "O161 1.48", "H162": "N134 1.04"}, "bader_charges_e": {"Si86": 3.09, "N134": -1.56, "O160": -0.67, "H162": 0.55}, "gap_eV": {"r²SCAN+rVV10": 3.56, "HSE06-D3(BJ)": 4.21}, "dipole_e_Å": 0.61}, {"state": "intermediate 2", "is": "a minimum", "energy_eV": 0.4, "lengths_Å": {"H162–N134": 1.03, "Si86–O160": 1.96, "O160–H162": 2.18, "Si86–N134": 1.89}}, {"state": "saddle 2", "is": "a saddle", "energy_eV": 0.77, "lengths_Å": {"H162–N134": 1.01, "Si86–O160": 1.77, "O160–H162": 2.6, "Si86–N134": 2.57}, "angles_deg": {"O160–H162–N134": 74, "Si86–N134–H162": 104, "H162–O160–Si86": 84, "N134–Si86–O160": 68}, "imaginary_wavenumber_per_cm": 226, "stiff_vibrations_per_cm": [1308, 1623, 1661, 3418, 3455, 3548, 3566, 3740], "bonded_neighbours_Å": {"Si86": "N97 1.71, N95 1.72, N80 1.79, O160 1.77", "N134": "H140 1.01, H162 1.01, H137 1.02", "O160": "O161 1.49, Si86 1.77", "H162": "N134 1.01"}, "bader_charges_e": {"Si86": 3.06, "N134": -1.29, "O160": -0.79, "H162": 0.43}, "gap_eV": {"r²SCAN+rVV10": 3.4, "HSE06-D3(BJ)": 3.94}, "dipole_e_Å": 0.89}, {"state": "the path's end", "is": "a minimum", "energy_eV": -0.76, "lengths_Å": {"H162–N134": 1.01, "Si86–O160": 1.7, "O160–H162": 4.05, "Si86–N134": 4.48}, "stiff_vibrations_per_cm": [1323, 1658, 1673, 3346, 3419, 3527, 3558, 3703], "bonded_neighbours_Å": {"Si86": "N97 1.70, N95 1.71, N80 1.72, O160 1.70", "N134": "H162 1.01, H137 1.02, H140 1.02", "O160": "O161 1.48, Si86 1.70", "H162": "N134 1.01"}, "bader_charges_e": {"Si86": 3.12, "N134": -1.29, "O160": -0.81, "H162": 0.41}, "gap_eV": {"r²SCAN+rVV10": 3.21, "HSE06-D3(BJ)": 4.04}, "dipole_e_Å": 0.72}, {"state": "the surface after the step", "is": "a minimum", "lengths_Å": {"Si86–O160": 1.7}, "stiff_vibrations_per_cm": [1333, 3364, 3730], "bonded_neighbours_Å": {"Si86": "N97 1.70, N95 1.71, N80 1.72, O160 1.70", "O160": "O161 1.48, Si86 1.70"}, "bader_charges_e": {"Si86": 3.12, "O160": -0.82}, "gap_eV": {"r²SCAN+rVV10": 3.32, "HSE06-D3(BJ)": 4.08}, "band_edges_from_the_vacuum_eV": {"r²SCAN+rVV10": {"highest_filled": -4.27, "lowest_empty": -0.95}, "HSE06-D3(BJ)": {"highest_filled": -4.9, "lowest_empty": -0.82}}, "dipole_e_Å": 0.73}, {"state": "the leaving gas", "is": "a molecule of NH₃", "lengths_Å": {"H162–N134": 1.01}, "stiff_vibrations_per_cm": [1664, 1664, 3449, 3571, 3572], "bonded_neighbours_Å": {"N134": "H137 1.01, H140 1.01, H162 1.01", "H162": "N134 1.01"}, "bader_charges_e": {"N134": -1.22, "H162": 0.41}, "homo_lumo_gap_eV": {"r²SCAN+rVV10": 6.21, "HSE06-D3(BJ)": 6.76}}]}, "structures": {"about": "Positions in Å of the reacting groups and the atoms that hold them, with the vacuum along +z. The slab is periodic in its plane, so two bonded atoms may be printed a cell apart. The minima and saddles are r²SCAN+rVV10's.", "the path's start": "N80 1.96 8.97 11.55; Si86 1.54 9.82 13.00; N95 2.20 11.39 13.15; N97 -0.16 10.00 12.94; N134 1.88 8.99 14.50; H137 2.86 8.95 14.76; H140 1.55 8.02 14.47; O160 1.18 10.67 16.49; O161 2.55 11.10 16.76; H162 1.36 9.98 15.77; H163 2.62 10.84 17.69", "saddle 1": "N80 1.95 8.99 11.59; Si86 1.51 9.84 13.10; N95 2.21 11.40 13.16; N97 -0.17 9.95 12.93; N134 2.46 8.80 14.30; H137 3.40 8.63 13.94; H140 1.99 7.90 14.39; O160 0.60 10.12 15.24; O161 1.67 10.41 16.23; H162 2.48 9.31 15.20; H163 1.27 10.04 17.03", "saddle 2": "N80 1.94 8.98 11.65; Si86 1.49 9.83 13.15; N95 2.23 11.37 13.18; N97 -0.18 10.03 12.87; N134 3.21 8.47 14.49; H137 4.01 7.92 14.18; H140 2.51 7.84 14.86; O160 0.96 9.57 14.83; O161 1.81 10.20 15.88; H162 3.48 9.09 15.25; H163 1.40 9.77 16.64", "the path's end": "N80 1.97 8.98 11.54; Si86 1.53 9.83 12.97; N95 2.19 11.40 13.16; N97 -0.16 10.01 12.95; N134 4.30 9.56 16.47; H137 4.66 8.69 16.09; H140 3.29 9.53 16.33; O160 2.03 8.89 14.30; O161 1.40 9.57 15.45; H162 4.47 9.52 17.47; H163 0.79 8.87 15.70"}, "notes_on_the_results": {"doubts": ["O160–H162 parted between the path's start and intermediate 1, where no saddle was located, so the saddles given are those of other parts of the step.", "Intermediate 1 lies 0.85 eV above the path's start. No path up to it was converged, so a higher saddle may lie there."]}, "run_times": ["search for the step's paths with the learned potential PET-MAD and D3(BJ) (163 atoms): 3,308 s on 16 vCPUs (AMD EPYC).", "first guesses at the step's saddles with the learned potential PET-MAD and D3(BJ) (163 atoms): 669 s on 16 vCPUs (AMD EPYC).", "searches for saddles and their ends with a learned potential, and not DFT, 3 runs (163 atoms): 5 to 80 s each on one shared H100.", "relaxations with a learned potential, and not DFT, 2 runs (159 to 163 atoms): 26 to 38 s each on one shared H100.", "checks of the proposed structures with the learned potential PET-MAD and D3(BJ), 2 runs (163 atoms): 55 to 275 s each on 8 vCPUs (AMD EPYC).", "search for the lowest product with the learned potential PET-MAD and D3(BJ) (163 atoms): 839 s on 16 vCPUs (AMD EPYC).", "single points of a molecule or a capped cluster in HSE06-D3(BJ), ωB97M-V, r²SCAN+rVV10, in a triple-zeta basis, in PySCF, 8 runs (4 to 17 atoms): 10 to 111 s each on 8 vCPUs (AMD EPYC, Intel Xeon).", "CCSD(T) of a molecule or a capped cluster in a triple-zeta basis, with MP2 in a quadruple-zeta one, in PySCF, 4 runs (4 to 13 atoms): 7 to 130 s each on 8 vCPUs (AMD EPYC, Intel Xeon).", "CCSD(T) of a molecule or a capped cluster in a triple-zeta basis, with MP2 in a quadruple-zeta one, in PySCF, 4 runs (17 atoms): 159 to 219 s each on 16 vCPUs (AMD EPYC, Intel Xeon)."]}